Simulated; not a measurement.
{"formula": "Sc3FeGa3", "space_group": "C2/m", "property": "relaxed structure and formation energy", "method": {"name": "r²SCAN", "program": "dft", "known_error": "On magnetic metals in our tests, it missed measured formation enthalpies by 0.08 eV per atom and volumes by 2% on average. Its competing phases and elements may have used any of our builds. Put on one zero, their energies agreed within 0.13 meV per atom in nine of ten, but about one magnetic run in fifty ended in another state."}, "notes": ["A learned potential took the relaxation's first steps, and DFT finished it. No distortion of lower symmetry was looked for, except any that an order of spins or orbitals brings, so the crystal may be unstable against one.", "The hull is built from a list of measured and predicted phases of these elements, in the same method. Most of those were relaxed by a learned potential and then loosely by DFT, which in a few left the potential's cell as it was.", "In our tests the cohesive energies of 22 transition metals missed by 0.4 eV per atom on average, and a compound carries its elements' errors in proportion.", "The states at the Fermi level are averaged over about 0.1 eV.", "A label such as Sc1 counts that element's sites, in the structure's order.", "The formation energy is relative to hcp Sc (ferromagnetic in r²SCAN, unlike the real metal; the moments lower that metal by about 40 meV per Sc atom), ferromagnetic bcc Fe and α-Ga.", "Our list of phases has no other structure of this formula, so none was compared.", "r²SCAN puts the magnetic metals Cr, Fe and Co too low in energy beside many of their compounds, so one that has been made can seem unstable, most of all where that element is among its competing phases. In our tests, the formation energies of CoSb, Co₂P, Zr₂Co, HfCo₂, FeGe, FeSi and Cr₃Si lay about 0.1 to 0.2 eV per atom above measured ones, but those of Pt's alloys with Cr or Fe (CrPt₃, FePt, FePt₃ and Fe₃Pt) lay about as far below.", "r²SCAN can give a metal moments that are too large, or that the real one lacks, and can choose the wrong order."], "caution": "Some of these results are doubtful; see the notes after them.", "structure": {"cell": {"a": 10.161, "b": 4.119, "c": 13.234, "beta": 109.76}, "sites": [["Sc", "4i", 0.0296, 0, 0.3834], ["Sc", "4i", 0.1023, 0, 0.9226], ["Sc", "4i", 0.2384, 0, 0.2302], ["Fe", "4i", 0.259, 0, 0.6036], ["Ga", "4i", 0.3645, 0, 0.4548], ["Ga", "4i", 0.3843, 0, 0.924], ["Ga", "4i", 0.4719, 0, 0.7661]], "relaxed_in": "r²SCAN", "before_relaxation": {"source": "a calculated one from the Alexandria database", "space_group": "C2/m", "cell": {"a": 10.437, "b": 3.77, "c": 13.862, "beta": 108.62}, "sites": [["Sc", "4i", 0.027, 0, 0.3818], ["Sc", "4i", 0.1127, 0, 0.9218], ["Sc", "4i", 0.2418, 0, 0.2417], ["Fe", "4i", 0.2718, 0, 0.608], ["Ga", "4i", 0.3661, 0, 0.46], ["Ga", "4i", 0.3874, 0, 0.9232], ["Ga", "4i", 0.4748, 0, 0.7681]]}}, "values": {"formation_energy_eV_per_atom": -0.532, "energy_above_hull_meV_per_atom": 54, "cohesive_energy_eV_per_atom": 4.14, "band_gap_eV": 0.0, "states_at_fermi_level_per_eV_per_atom": 0.43, "unenhanced_sommerfeld_coefficient_mJ_per_K2_per_mol_of_atoms": 1.02, "density_g_per_cm3": 5.1, "volume_Å3_per_atom": 18.62, "magnetic_order": "antiferromagnetic", "kind_of_order_is_decided_in_this_method": true, "net_moment_μB_per_formula_unit": 0.0, "dimensions_of_bonding": 3, "is_polar": false, "nearest_neighbours_Å": {"Fe–Ga": 2.4, "Ga–Ga": 2.53, "Sc–Ga": 2.81}, "neighbours": {"Sc1": "7 Ga at 2.85 to 3.21 Å, 4 Fe (2 at 2.94, 1 at 2.99 and 1 at 3.06 Å) and 4 Sc (1 at 3.34, 1 at 3.39 and 2 at 3.61 Å)", "Sc2": "7 Ga (3 at 2.86, 2 at 2.90 and 2 at 3.03 Å) and 6 Sc at 3.37 to 3.64 Å", "Sc3": "6 Ga at 2.81 to 2.98 Å, 2 Fe at 3.01 Å and 6 Sc at 3.37 to 3.63 Å", "Fe": "4 Ga (2 at 2.40, 1 at 2.48 and 1 at 2.54 Å) and 6 Sc at 2.94 to 3.06 Å", "Ga1": "3 Fe (2 at 2.40 and 1 at 2.54 Å), 1 Ga at 2.61 Å and 6 Sc at 2.81 to 3.21 Å", "Ga2": "2 Ga at 2.53 Å (100° apart) and 7 Sc (3 at 2.86, 2 at 2.87 and 2 at 3.03 Å)", "Ga3": "1 Fe at 2.48 Å, 1 Ga at 2.53 Å (Fe–Ga–Ga 106°) and 7 Sc at 2.85 to 2.98 Å"}, "shortest_distances_of_other_pairs_Å": {"Fe–Fe": 3.39}, "lowest_mixture_of_other_formulas": [{"formula": "ScGa", "space_group": "Cmcm", "share_of_atoms": 0.857, "formation_energy_eV_per_atom": -0.683, "structure_is_from": "the Materials Project"}, {"formula": "Fe", "share_of_atoms": 0.143}], "energy_above_that_mixture_meV_per_atom": 54}, "notes_on_the_results": {"notes": ["In its magnetic order, a distortion shifts atoms by up to 0.01 Å, which is averaged out in the structure that is given."]}, "run_times": {"relaxation_and_ground_state": ["The learned potential PET-OMat, first guess at the structure, which DFT may not use (14 atoms): 10 s on 4 vCPUs (AMD EPYC).", "r²SCAN single point (14 atoms, 36 k-points, spin-polarised): 22 s on 4 vCPUs (AMD EPYC).", "r²SCAN single point, 25 runs: from 10 s (14 atoms, 200 k-points, light settings) to 2.6 min (28 atoms, 120 k-points, spin-polarised, light settings) on 16 vCPUs, summing to 16 min.", "r²SCAN relaxation, 3 runs (spin-polarised): from 18 s (14 atoms, 144 k-points, 3 steps) to 45 s (28 atoms, 84 k-points, 5 steps) on 16 vCPUs (AMD EPYC), summing to 1.7 min.", "r²SCAN single point with band energies (28 atoms, 200 k-points, bands at 283 k-points, spin-polarised): 2.9 min on 16 vCPUs (AMD EPYC).", "Together these used 5.5 vCPU-hours."]}}